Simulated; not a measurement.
{"formula": "Rb2Ca2SbP", "space_group": "P4mm", "property": "electric field gradients and quadrupole couplings", "method": {"name": "r²SCAN+rVV10", "program": "dft", "known_error": "In our tests on 74 crystals, 83 quadrupole couplings of various elements lay typically 10% from the measured ones, and within 25% four times in five, though small ones can be far off."}, "notes": ["The gradients are for atoms at rest. Vzz is the tensor's principal value of largest size. A coupling is the size of eQVzz/h, for the isotope's tabulated quadrupole moment Q (Stone, IAEA, INDC(NDS)-0833, 2021). A site's number counts its element's sites in the structure's order.", "Spin–orbit coupling is left out, which can move the gradients at and beside Sb. In our tests it moved some heavy elements' by next to nothing, and Bi's in Bi₂Se₃ by over half.", "The remaining notes are on the crystal's structure and ground state.", "The gap in r²SCAN+rVV10 is typically 20 to 30% too narrow, by our tests.", "With spin–orbit coupling a gap in r²SCAN+rVV10 is usually too narrow, so it needn't be nearer the real one than the gap without."], "caution": "Some of these results are doubtful; see the notes after them.", "structure": {"cell": {"a": 5.176, "c": 8.119}, "sites": [["Rb", "1a", 0, 0, 0], ["Rb", "1b", 0.5, 0.5, 0.2595], ["Ca", "2c", 0.5, 0, 0.6512], ["Sb", "1a", 0, 0, 0.4366], ["P", "1b", 0.5, 0.5, 0.8152]], "relaxed_in": "r²SCAN+rVV10", "starting_structure": "a calculated one from the Open Quantum Materials Database"}, "values": {"sites": {"Rb1": {"Vzz_1e21_V_per_m2": -1.56, "asymmetry": 0.0, "isotope": "87Rb", "quadrupole_coupling_size_MHz": 5.04, "highest_NQR_line_MHz": 2.52}, "Rb2": {"Vzz_1e21_V_per_m2": -0.51, "asymmetry": 0.0, "isotope": "87Rb", "quadrupole_coupling_size_MHz": 1.66, "highest_NQR_line_MHz": 0.828}, "Ca": {"Vzz_1e21_V_per_m2": -2.16, "asymmetry": 0.83, "isotope": "43Ca", "quadrupole_coupling_size_MHz": 2.13, "highest_NQR_line_MHz": 0.423}, "Sb": {"Vzz_1e21_V_per_m2": 7.22, "asymmetry": 0.0, "Vzz_axis": "along c", "isotope": "121Sb", "quadrupole_coupling_size_MHz": 94.8, "highest_NQR_line_MHz": 28.4}, "P": {"Vzz_1e21_V_per_m2": 0.94, "asymmetry": 0.0}}}, "ground_state": {"method": "r²SCAN+rVV10", "program": "dft", "energy_above_hull_meV_per_atom": 18, "magnetic_order": "none"}, "notes_on_the_results": {"notes": ["By Löwdin's projections, Sb's p orbital along the axis of Vzz holds 1.47 electrons, and the two across it 1.52 each on average. These counts move charge from anions to cations, so they compare only between sites with like neighbours, and to about 0.03 electron. In our tests an imbalance of under 0.2 electron followed the gradient poorly.", "Where the asymmetry is near 1, Vzz's sign and axis say little."]}, "run_times": {"this_property": ["r²SCAN+rVV10 single point with electric field gradients (6 atoms, 245 k-points): 18 s on 4 vCPUs (Intel Xeon).", "r²SCAN+rVV10 single point (6 atoms, 245 k-points): 20 s on 4 vCPUs (Intel Xeon).", "Together these used 2.5 vCPU-minutes."]}}